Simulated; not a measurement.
{"formula": "Gd3Co4Sn13", "space_group": "Pm-3n", "property": "band gap", "method": {"name": "HSE06, without phonons or spin–orbit coupling", "program": "dft", "known_error": "In our tests HSE06 closed several narrow gaps, of up to 0.3 eV, and an optical one of 0.75 eV. A zero can also be false where the real crystal has a lower symmetry."}, "notes": ["The remaining notes are on the crystal's structure and ground state.", "r²SCAN puts the magnetic metals Cr, Fe and Co too low in energy beside many of their compounds, so one that has been made can seem unstable, most of all where that element is among its competing phases. r²SCAN puts grey tin, the reference for Sn, about 0.1 eV per atom too far below white tin, the metal (against the real difference in Mehl et al., arXiv:2010.07168). So a metal's formation energy can be about 0.1 eV too high for each Sn atom, as our fit to measured intermetallics also finds, with a wide scatter. That changes its energy above the hull only where elemental Sn is a competing phase.", "r²SCAN can choose the wrong magnetic order in a metal."], "caution": "Some of these results are doubtful; see the notes after them.", "structure": {"cell": {"a": 9.516}, "sites": [["Gd", "6c", 0.25, 0, 0.5], ["Co", "8e", 0.25, 0.25, 0.25], ["Sn", "2a", 0, 0, 0], ["Sn", "24k", 0, 0.1579, 0.3036]], "relaxed_in": "r²SCAN", "starting_structure": "a calculated one from the Materials Project"}, "values": {"band_gap_eV": 0.0}, "ground_state": {"method": "r²SCAN", "program": "dft", "energy_above_hull_meV_per_atom": 31, "band_gap_eV": 0.0, "band_gap_with_spin_orbit_eV": 0.0, "magnetic_order": "antiferromagnetic", "kind_of_order_is_decided_in_this_method": false}, "notes_on_the_results": {"notes": ["The moments change markedly in HSE06: one on Co is 1.23 μB, against 0.01 μB in r²SCAN.", "In a metal a hybrid usually overstates the moments of d electrons, so the larger moment needn't be the right one.", "The remaining notes are on the crystal's structure and ground state.", "The magnetic order is undecided, since the lowest states are too close to rank with confidence."]}, "run_times": {"this_property": ["HSE06 single point with band energies, 2 runs (40 atoms, 4 k-points, bands at 6 k-points, spin-polarised): 5.3 to 11 min each on 32 vCPUs (Intel Xeon).", "PBEsol+U single point, 2 runs (40 atoms, 4 k-points, spin-polarised): 30 to 32 s each on 4 vCPUs (Intel Xeon).", "PBEsol+U search for the lowest filling of the orbitals (40 atoms, 4 k-points, spin-polarised, light settings): 3.7 min on 4 vCPUs (Intel Xeon).", "Together these used 8.8 vCPU-hours."]}}